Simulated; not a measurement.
{"formula": "EuCrO4", "space_group": "I4_1/amd", "property": "magnetic ordering temperature, exchange couplings and magnons", "method": {"name": "r²SCAN+U (U = 5.4 eV on Eu) linear response, with a classical Monte Carlo", "program": "The DFT code and UppASD 6.0.2", "known_error": "Our tests had too few crystals with such spins to give its error."}, "notes": ["The spins are turned slightly, with all the electrons free to relax, and the energy is mapped on E = −Σ J e·e over pairs of unit vectors, so a positive J favours parallel spins.", "The response is on a k-mesh of 512 points, with 132 empty bands and a smearing of 0.1 eV.", "The Curie–Weiss temperature is much rougher than an ordering temperature, and can have the wrong sign where couplings compete.", "The remaining notes are on the crystal's structure and ground state.", "r²SCAN can make the volume of a compound of divalent Eu 5% too small. It also binds trivalent Eu too weakly, by about 0.6 eV for each Eu atom beyond its usual error, in our test against measurement.", "r²SCAN can give a metal moments that are too large, or that the real one lacks, and can choose the wrong order."], "caution": "Some of these results are doubtful; see the notes after them.", "structure": {"origin_choice": 2, "cell": {"a": 7.328, "c": 6.371}, "sites": [["Eu", "4a", 0, 0.75, 0.125], ["Cr", "4b", 0, 0.25, 0.375], ["O", "16h", 0, 0.071, 0.2138]], "relaxed_in": "r²SCAN", "starting_structure": "a measured one from the Crystallography Open Database"}, "values": {"curie_temperature_K": null}, "ground_state": {"method": "r²SCAN", "program": "dft", "energy_above_hull_meV_per_atom": 0, "magnetic_order": "ferromagnetic"}, "notes_on_the_results": {"notes": ["None of the figures below is given as a value, since its Eu has the moment of the trivalent ion, whose real orbital moment cancels its spin, so that the real crystal may lack the model's spins on Eu.", "An oxide or a halide without a gap is often a false metal, whose couplings can be far from the real crystal's.", "In this calculation it is a metal. Its spins are Eu 6.99 μB, with what they induce around them. The moment on Cr (0.36 μB) counts as induced, and not as a spin.", "The chief couplings in meV, each with the first atom's number of such neighbours: Eu–Eu +1.83 (4 at 4.00 Å), +1.80 (4 at 6.02 Å), +0.72 (8 at 6.08 Å), +1.68 (2 at 6.37 Å), +0.58 (4 at 7.33 Å), +0.12 (8 at 8.35 Å). They are chosen by strength, number and nearness, and the strongest left out is Eu–Eu +0.19 (4 at 8.77 Å).", "All of one atom's couplings add up to: Eu +28.6 meV. The model fades them out between 7 and 14 Å, and each sum is of the faded ones, though the chief couplings are given whole.", "In the model this order is stable against every small turn, so no spiral, canting or other order lies lower.", "In a classical Monte Carlo (UppASD) it orders at 96 K, against 111 K in mean field. The Curie–Weiss temperature is +111 K.", "Magnons, by UppASD's linear spin-wave theory without anisotropy: their band is 9.7 meV wide, and the stiffness D of ħω = Dq² is 50 meV Å², the geometric mean of three principal values that run from 43 to 68. That is an exchange stiffness A of 1.7 pJ/m. The higher magnons would be broadened by the electrons' spin flips.", "The remaining notes are on the crystal's structure and ground state.", "Its Eu has a moment of about 6 μB, which marks it as trivalent, or nearly so. The real trivalent ion has no moment in its ground state, since its orbital moment, which is left out here, cancels its spin. r²SCAN also puts its one empty majority-spin 4f level at or just above the Fermi level, which closes any real gap or makes it far too narrow.", "The Cr ions lie on a symmetry axis and, by a rough count from the net moment, may have their d level partly filled, and no run started from a Jahn–Teller distortion that alternates from ion to ion. So r²SCAN could have missed a gap that needs such a distortion, or an order of the orbitals or charges.", "r²SCAN puts europium's filled 4f states too high, which often closes a gap, and then makes its magnetic order unreliable. In that functional the crystal's electrons nearly fill whole bands, so the real one may well be a semiconductor."]}, "run_times": {"this_property": ["r²SCAN+U single point (12 atoms, 5×5×5 k-mesh, spin-polarised, light settings): 36 s on 4 vCPUs (AMD EPYC).", "r²SCAN+U single point with exchange couplings (12 atoms, 8×8×8 k-mesh, spin-polarised): 14 min on 16 vCPUs (AMD EPYC).", "UppASD, classical Heisenberg Monte Carlo temperature scan with the model's ground state and spin waves (2 spins and 128 couplings per cell, supercells of some thousands of spins): 28 s on 16 vCPUs (AMD EPYC).", "Together these used 4.0 vCPU-hours."]}}